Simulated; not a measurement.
{"formula": "BaSn(AsO4)2", "space_group": "C2/m", "property": "surface energy and band edges", "of": {"face": "(0 0 1)", "termination": "half a plane of Ba, with O at 0.82 Å beneath it as cut"}, "method": {"name": "r²SCAN on a slab, with HSE06 for the band edges that are marked so", "program": "dft", "known_error": "In our tests on ten faces, ionisation energies were on average 0.4 eV off in HSE06 and 0.8 in r²SCAN, and up to 1.1 and 1.7 too low (MgO), and seven faces' affinities 0.3 and 0.4 eV off on average, and up to 0.9 and 1.2; the surface energy is untested."}, "notes": ["The band edges are the crystal's own, and leave out the face's states in the gap.", "The cut leaves half of one plane on each side, and a face that ends in a whole plane can have very different values.", "The cut breaks 21.8 Ba–O (2.76 to 3.25 Å) bonds per nm², for the two new faces together.", "The slab is bare and stoichiometric. A learned potential (PET-OMat) chose its cut and starting positions, from which r²SCAN relaxed it, with its middle held. A reconstruction may have been missed.", "The values leave out spin–orbit coupling.", "The remaining notes are on the crystal's structure and ground state.", "The gap in r²SCAN is typically 20 to 30% too narrow, by our tests."], "structure": {"cell": {"a": 8.316, "b": 5.51, "c": 7.994, "beta": 94.67}, "sites": [["Ba", "2a", 0, 0, 0], ["Sn", "2c", 0, 0, 0.5], ["As", "4i", 0.3735, 0, 0.7067], ["O", "4i", 0.2425, 0, 0.5352], ["O", "4i", 0.3092, 0, 0.8977], ["O", "8j", 0.0078, 0.249, 0.3077]], "relaxed_in": "r²SCAN", "starting_structure": "a calculated one, made by putting other elements into a structure from the Materials Project or the Crystallography Open Database and relaxing it with the learned potential PET-OMat", "slab": {"atoms": 72, "thickness_A": 23.9, "surface_cell": {"a": 5.51, "b": 8.32, "gamma": 90.0}}}, "values": {"surface_energy_J_per_m2": 0.74, "ionisation_energy_eV": 4.77, "electron_affinity_eV": 1.1, "ionisation_energy_hse06_eV": 5.62, "electron_affinity_hse06_eV": 0.78, "gap_at_face_eV": 3.56, "filled_surface_states_above_valence_top_eV": 0.11, "tensile_surface_stress_averaged_over_directions_N_per_m": -0.5, "outer_atoms_move_out_from_slab_middle_A": {"Ba": -0.34}}, "ground_state": {"method": "r²SCAN", "program": "dft", "energy_above_hull_meV_per_atom": 0, "magnetic_order": "none"}, "run_times": {"this_property": ["The learned potential PET-OMat, first guess at the structure, which DFT may not use (12 atoms): 10 s on 4 vCPUs (AMD EPYC).", "The learned potential PET-OMat, screening and relaxations of candidate slabs, 3 runs (at most 128 atoms): from 90 s (1 face) to 9.4 min (14 faces) on 16 vCPUs (Intel Xeon), summing to 12 min.", "r²SCAN relaxation in a fixed cell, 6 runs (cell with vacuum): from 20 s (36 atoms, 9 k-points, 7 steps) to 36 s (72 atoms, 6 k-points, 6 steps) on 16 vCPUs (AMD EPYC), summing to 3.0 min.", "r²SCAN single point, 6 runs (cell with vacuum): from 14 s (36 atoms, 12 k-points) to 41 s (72 atoms, 10 k-points) on 16 vCPUs (AMD EPYC), summing to 2.6 min.", "r²SCAN single point, 6 runs: from 12 s (12 atoms, 72 k-points) to 37 s (48 atoms, 6 k-points, cell with vacuum) on 4 vCPUs (AMD EPYC), summing to 2.6 min.", "r²SCAN single point with band energies, 3 runs (bands at 22 k-points, cell with vacuum): from 48 s (60 atoms, 12 k-points) to 76 s (72 atoms, 10 k-points) on 16 vCPUs (AMD EPYC), summing to 3.1 min.", "r²SCAN single point with band energies, 2 runs (12 atoms, bands at 1 k-point): 8 s (30 k-points) and 10 s (48 k-points) on 4 vCPUs (AMD EPYC).", "HSE06 single point with band energies (12 atoms, 30 k-points, bands at 1 k-point): 6 s on 16 vCPUs (AMD EPYC).", "HSE06 single point, 3 runs (cell with vacuum): from 46 s (36 atoms, 6 k-points) to 88 s (48 atoms, 6 k-points) on 16 vCPUs (AMD EPYC), summing to 3.2 min.", "Together these used 6.7 vCPU-hours.", "These runs were for 3 cuts of its faces together."]}}